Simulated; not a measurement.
{"step": "Ru(EtCp)(dmpd)* → Ru(cyclo[C(CHCH3)CHCHCHCH])(dmpd)* + H*", "covered_by": "NH*, 6 in the cell, or 3.8 a nm²", "abbreviations": {"dmpd": "2,4-dimethylpentadienyl, C7H11", "EtCp": "ethylcyclopentadienyl, C7H9"}, "face": "Ru(0001)", "about": "Part of a network of reactions for the thermal atomic layer deposition of Ru on itself. The slab was cut from the crystal at rev-vdW-DF2's lattice (a = 2.711, c = 4.276 Å), and is 6.4 Å thick, with its lowest 50% of atoms held. In rev-vdW-DF2's tests of this slab with Cl, CO and an adatom, a finer k-mesh than the energies' moved an energy of adsorption by up to 0.01 eV (0.5%), a wider cell (where the site was the same) by 0.01 eV (0.6%), and more held layers by 0.07 eV (3.3%), where the percentages are of those energies' mean size.", "method": "Plane-wave PAW DFT in our DFT code. rev-vdW-DF2 made the structures and vibrations, from starts that learned potentials proposed, and r²SCAN+rVV10, optB88-vdW and RPBE are single points on those structures. optB88-vdW is close kin to rev-vdW-DF2, so their agreement shows little. RPBE has no dispersion, so it binds large fragments too weakly, to the slab and to each other. A star marks what is adsorbed. Energies are electronic, with no zero-point energy unless they say so. PET-MAD ran with D3 dispersion. The slab is Ru100, with its lowest 50 atoms held, in a cell of 1.59 nm² by 27.5 Å, with a dipole correction. Its k-mesh is 2×2 shifted for structures and 3×3 shifted for energies, which are extrapolated from a Gaussian smearing of 0.2 eV. Each energy had a search for lower electronic states. rev-vdW-DF2's also tested for a magnet, and the other methods have spin only where it found one. In a bond or a structure the slab's atoms are marked (s) and the layer's (l), and z is from the slab's highest atom under the layer alone. Atoms count as bonded within 1.22 times the sum of their covalent radii plus 0.1 Å, and hollows of different stacking aren't told apart. Wavenumbers are with the slab held still, so by the reduced mass the stretch of a bond to one of its atoms is too low, by up to about half where that atom is much the lighter. The layer is held still too, so the stretch of a heavy atom's bond to one of its light atoms can be several times too low. The layer's copies are spectators, and whatever the equation names is added to them. Every structure has that same count, which stay whole on the slab but are arranged anew, and its energy is taken against the layer alone, as its own search arranged it, which needn't be the lowest way. What is added can squeeze the spectators into the rest of a small cell, which can cost more than on a wide face at this coverage. Only a metal atom that is added, bare or in a complex, may bond to spectators, and not if one of its ligands is their like. Any other bond to one counts as another species, and so as another step. Whether such a layer would form, or last at a process's temperature, isn't tested here. Each reactant and product is at its lowest found, in a cell of its own with the whole layer. But Ru(EtCp)(dmpd)* was sought by landing the free molecule, so a lower form may lie behind a barrier. A path may pass through such a form, and the values still count from the given one.", "the_layer_alone_in_rev-vdW-DF2": {"copies_by_their_bonds": {"N to 3 Ru": 6}}, "search": "The learned potential PET-MAD began 18 scans and 40 guesses with the bonds half made, tried tops in 64 further arrangements of the spectators, and refined the lowest. DFT tried 3 of its lowest paths, and a lower one may exist. Moves between sites, of the spectators too, are taken to be faster than the step.", "known_errors": ["Against 15 barriers of small molecules on Ru, Rh, Ir and NiAl, derived from measurements (three are those of functionals that match molecular beams, one of them RPBE), the mean absolute error was 0.41 eV (46% of the mean size) in rev-vdW-DF2, 0.50 (55%) in r²SCAN+rVV10, 0.35 (39%) in optB88-vdW and 0.16 (18%) in RPBE. On average rev-vdW-DF2 put the 7 from the gas 0.56 eV (77%) too low, the 5 splittings on the surface 0.29 eV (31%) too low and the 3 recombinations 0.28 eV (22%) too high. In rev-vdW-DF2, 29 differences between them of over 0.2 eV (0.87 on average) were 58% off, and 86% had the right sign. So rev-vdW-DF2 missed our pass mark (0.2 eV and 25%, with differences under 50% off and 85% right in sign). RPBE met it. Trends between faces are barely tested. No measured case had a halogen, a precursor or a large ligand, or was on Mo or a silicide.", "In all 26 whole reactions that were checked against tabulated enthalpies (of metal halides, carbonyls and RuO₄), all four methods put the way from the gaseous precursor to the film too far uphill, by a mean 1.6 to 1.9 eV a molecule (47% to 57% of the mean size). Their spread doesn't show this error, and how it's shared among the steps is unknown.", "That check is of clean faces. Among spectators only two values were checked, water's binding among O on Ru and CO's barrier to burning among O on Rh (with 0.44 of a layer, against the measured 0.5), and the mean absolute error was 0.18 eV (20% of the mean size) in rev-vdW-DF2, 0.33 (37%) in r²SCAN+rVV10, 0.18 (21%) in optB88-vdW and 0.27 (30%) in RPBE. These are too few for a pass.", "A lower arrangement may exist. A fragment that is no step's reactant has seldom had such a start.", "Of 161 random states and tops on covered faces, a search twice as long from another seed found one lower by over 0.1 eV for 29 (18%), by 1.12 eV at most, and only a higher one for 25. It found one for 1 of the 2 that had none.", "In 14 random cases with no spin in the narrower cells, VASP's r²SCAN+rVV10 gave the saddles' heights over their two ends within 0.008 eV of this program's on average (1.0% of their mean size), and 0.04 eV at worst."], "outcome": "The top is a saddle that was converged on DFT's forces, with a negative curvature along its mode. DFT relaxations from its two sides gave the structures before and after it. Those could stop at 0.05 eV/Å, so either may be a shelf and no true minimum.", "top_above_the_reactants_eV": {"covered": {"rev-vdW-DF2": 0.59, "r²SCAN+rVV10": 0.57, "optB88-vdW": 0.72, "RPBE": 0.91, "range": "0.34 eV, 49% of their mean size (0.15 eV without RPBE)"}, "clean": {"rev-vdW-DF2": 0.31, "r²SCAN+rVV10": 0.33, "optB88-vdW": 0.43, "RPBE": 0.55}}, "top_above_the_free_molecule_eV": {"covered": {"rev-vdW-DF2": -0.32, "r²SCAN+rVV10": -0.65, "optB88-vdW": -0.23, "RPBE": 2.08, "range": "2.73 eV, 333% of their mean size (0.42 eV without RPBE)", "signs": "differ, but only by RPBE's"}, "clean": {"rev-vdW-DF2": -1.19, "r²SCAN+rVV10": -1.6, "optB88-vdW": -1.06, "RPBE": 1.18}}, "rise_of_the_top_from_the_clean_face_eV": {"rev-vdW-DF2": 0.87, "r²SCAN+rVV10": 0.95, "optB88-vdW": 0.83, "RPBE": 0.91, "range": "0.12 eV, 13% of their mean size (0.12 eV without RPBE)", "signs": "agree"}, "rates": {"about": "By transition-state theory, at kT/h over the highest in free energy of the top and the two sides, with no tunnelling, diffusion or count of equivalent paths. Where two fragments meet, a constant is per site, and is to be multiplied by both coverages. The adsorbate's atoms vibrate harmonically on a rigid slab, with imaginary modes and those under 50 cm⁻¹ raised to that, which understates the entropy of what is loosely bound. They leave out the layer's own vibrations and the entropy of its arrangements. The products apart have no energy here, so no rise to them is counted.", "°C": [200, 300, 400], "forward": {"rev-vdW-DF2_zero_point_change_to_the_top_eV": -0.16, "rev-vdW-DF2_prefactor_over_the_top_at_300_°C_per_s": "5.8e+12", "log10_rate_constant_per_s": {"rev-vdW-DF2": [8.1, 9.0, 9.6], "r²SCAN+rVV10": [8.3, 9.1, 9.7], "optB88-vdW": [6.7, 7.9, 8.7], "RPBE": [4.7, 6.2, 7.2], "range": [3.6, 2.9, 2.5], "range_without_RPBE": [1.6, 1.2, 1.0]}}, "from_the_gas": {"about": "Of an ideal gas that is trapped at every collision, and then either leaves or takes this step, on 15 sites a nm². It assumes a free way to where the path begins, which may be a ready hole in the layer, so the real chance may be orders of magnitude lower.", "collisions_per_site_and_s_at_10_Pa": [4700.0, 4300.0, 4000.0], "log10_chance_per_collision_if_the_way_in_is_free": {"rev-vdW-DF2": [-0.5, -1.1, -1.6], "r²SCAN+rVV10": [0.0, 0.0, 0.0], "optB88-vdW": [-1.2, -1.8, -2.2], "RPBE": [-25.9, -22.2, -19.5], "range": [25.9, 22.2, 19.5], "range_without_RPBE": [1.2, 1.8, 2.2]}}}, "in_rev-vdW-DF2": {"apart": {"Ru(EtCp)(dmpd)*": "C to 1 Ru (×2); C to 2 Ru; H to 1 Ru"}, "along_the_path": {"before": {"eV_against_the_top_on_the_structures_mesh": -0.5, "parting_C24–H25_Å": 1.11, "bonded": "C to 1 Ru (×2); C to 2 Ru; H to 1 Ru"}, "top": {"eV_against_the_top_on_the_structures_mesh": 0.0, "parting_C24–H25_Å": 1.42, "bonded": "C to 1 Ru (×4); H to 1 Ru"}, "after": {"eV_against_the_top_on_the_structures_mesh": -0.63, "parting_C24–H25_Å": 2.35, "bonded": "C to 1 Ru (×5); H to 3 Ru"}}, "at_the_top": {"bonds_to_the_slab_Å": {"C24–Ru(s)": [2.37], "H25–Ru(s)": [1.71], "C28–Ru(s)": [2.34], "C30–Ru(s)": [2.48], "C34–Ru(s)": [2.3]}, "own_bonds_Å": {"Ru1–C2": 2.15, "Ru1–C5": 2.15, "C2–C5": 1.43, "C5–C6": 1.51, "Ru1–C10": 2.19, "C5–C10": 1.44, "Ru1–C12": 2.16, "C10–C12": 1.43, "Ru1–C13": 2.14, "C12–C13": 1.44, "C12–C16": 1.51, "C20–C24": 1.52, "Ru1–C27": 2.35, "C24–C27": 1.48, "Ru1–C28": 2.23, "C27–C28": 1.47, "Ru1–C30": 2.19, "C28–C30": 1.48, "Ru1–C32": 2.23, "C30–C32": 1.46, "Ru1–C34": 2.32, "C27–C34": 1.47, "C32–C34": 1.46}, "bader_charge_e": -0.17, "bader_charges_e": {"Ru1": 0.68, "C2": -0.11, "C5": -0.07, "C6": 0.03, "C10": -0.1, "C12": -0.07, "C13": -0.11, "C16": 0.04, "C20": 0.02, "C24": -0.07, "C27": -0.09, "C28": -0.22, "C30": -0.2, "C32": -0.16, "C34": -0.19}, "work_function_eV": {"the_layer_alone": 4.18, "with_it": 3.37}, "wavenumbers_cm-1": "844i 30 39 47 62 72 77 93 140 145 167 177 181 203 213 222 231 245 277 297 324 360 376 408 419 423 430 436 453 467 510 527 541 574 595 611 697 711 723 765 771 803 813 846 849 850 900 911 940 948 955 963 964 979 994 1003 1012 1018 1020 1033 1043 1109 1141 1174 1187 1238 1264 1281 1285 1323 1341 1350 1354 1358 1367 1375 1415 1419 1421 1430 1433 1443 1448 1466 1477 1785 2895 2927 2928 2933 2959 2980 2983 2986 2998 3009 3009 3014 3036 3078 3093 3103 3105 3113 3120", "to_the_nearest_spectators_Å": ["H29–N(l) 2.75", "H25–N(l) 3.17", "H31–N(l) 3.49"], "structure_Å": "Ru1 0.00 0.00 4.06; C2 -1.62 0.23 5.46; H3 -1.74 -0.65 6.10; H4 -2.56 0.63 5.08; C5 -0.61 1.22 5.73; C6 -0.93 2.69 5.62; H7 -1.25 3.08 6.60; H8 -1.75 2.86 4.92; H9 -0.06 3.28 5.29; C10 0.76 0.83 5.94; H11 1.48 1.65 6.05; C12 1.32 -0.46 5.71; C13 0.47 -1.59 5.41; H14 -0.35 -1.86 6.07; H15 0.99 -2.46 4.99; C16 2.82 -0.58 5.61; H17 3.24 -0.92 6.57; H18 3.30 0.38 5.35; H19 3.10 -1.33 4.85; C20 2.47 2.68 3.00; H21 2.19 2.56 4.06; H22 3.47 3.15 2.94; H23 1.77 3.37 2.51; C24 2.48 1.32 2.30; H25 3.55 1.43 1.37; H26 3.15 0.62 2.82; C27 1.17 0.67 2.14; C28 0.93 -0.78 2.19; H29 1.69 -1.53 2.39; C30 -0.52 -1.02 2.19; H31 -1.01 -1.99 2.34; C32 -1.17 0.28 2.18; H33 -2.23 0.46 2.34; C34 -0.14 1.32 2.15; H35 -0.32 2.36 2.41; Ru(s) 2.61 1.45 -0.06; Ru(s) 1.22 -0.92 -0.13; Ru(s) -1.47 -0.93 -0.10; Ru(s) -0.14 1.47 -0.14; N(l) 4.00 -2.41 1.20; N(l) 6.59 2.29 1.16; N(l) -2.73 -4.78 1.15"}}, "notes": ["In RPBE the reactant lies above the free molecule at this structure, so barriers and rates from that state mean little there."], "doubts": ["The barrier to getting through the layer from the gas has no estimate here, and may be what limits this step."], "run_times": ["a search for a fragment's layers with the learned potential PET-MAD (162 atoms): 2,599 s on 16 vCPUs (AMD EPYC).", "anneals by molecular dynamics, and relaxations with a learned potential, and not DFT (112 atoms): 93 s on one shared H100.", "relaxations with a learned potential, and not DFT (112 atoms): 1 s on one shared H100.", "rev-vdW-DF2 relaxation of a slab in our DFT code, 4 runs (112 atoms): 84 to 139 s each on 16 vCPUs (AMD EPYC).", "rev-vdW-DF2 single point on a slab in our DFT code, with a search for lower electronic states, 3 runs (112 atoms): 53 to 820 s each on 16 vCPUs (AMD EPYC).", "a search for a fragment's poses with the learned potential PET-MAD (135 atoms): 786 s on 16 vCPUs (AMD EPYC).", "a search for a step's saddles with the learned potential PET-MAD, 2 runs (135 to 147 atoms): 1,240 to 1,796 s each on 16 vCPUs (AMD EPYC, Intel Xeon).", "a search for a fragment's poses among spectators with the learned potential PET-MAD (147 atoms): 831 s on 16 vCPUs (Intel Xeon).", "rev-vdW-DF2 search for a saddle and its ends in our DFT code, with the learned potential PET-MAD choosing the steps (147 atoms): 2,710 s on 16 vCPUs (AMD EPYC).", "r²SCAN+rVV10 single point on a slab in our DFT code, with a search for lower electronic states, 2 runs (112 to 147 atoms): 317 to 902 s each on 16 vCPUs (AMD EPYC, Intel Xeon).", "optB88-vdW single point on a slab in our DFT code, with a search for lower electronic states, 2 runs (112 to 147 atoms): 142 to 262 s each on 16 vCPUs (AMD EPYC, Intel Xeon).", "RPBE single point on a slab in our DFT code, with a search for lower electronic states, 2 runs (112 to 147 atoms): 80 to 170 s each on 16 vCPUs (AMD EPYC).", "a run of our DFT code that needed more memory (147 atoms): 374 s on 16 vCPUs (AMD EPYC).", "rev-vdW-DF2 single point on a slab in our DFT code, with a search for lower electronic states (147 atoms): 818 s on 32 vCPUs (Intel Xeon).", "rev-vdW-DF2 force constants of an adsorbate by finite differences in our DFT code, 6 runs (147 atoms): 1,318 to 6,877 s each on 16 vCPUs (AMD EPYC, Intel Xeon)."]}